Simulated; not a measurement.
{"formula": "NiSO4·H2O", "space_group": "C2/c", "property": "relaxed structure and ground state", "method": {"name": "r²SCAN+D4", "program": "dft", "in_general": "The crystal is relaxed with density functional theory in a plane-wave PAW code, using r²SCAN+D4, with spin. That is r²SCAN, a meta-GGA functional, with the D4 correction for dispersion forces. DFT starts from a learned potential's guess (PET-MAD or PET-OMat) where that lies near the starting structure, and from the starting structure too where the guess goes far. A few collinear magnetic orders are tried wherever a moment survives, and the relaxation keeps the starting symmetry unless such an order lowers it. All this is at 0 K, for perfectly ordered crystals, without zero-point energy, spin–orbit coupling or a Hubbard U. D4 adds an attraction between pairs of atoms, whose strength goes by their elements, their numbers of neighbours and their estimated charges, and a term for triples. For many elements the pairs' strength can change abruptly with the number of neighbours, which put steps of up to 40 meV per atom in the energies of their measured crystals as we scaled the cells. Such steps turned up with Be, Na, Mg, K, Ca, Cr, Mn, Fe, Co, Ni, Rb, Sr, Tc, Ru, Pd, In, Sn, Cs, Ba, Eu, Re, Os, Tl and Pb, though seldom with some of them. Smaller ones, of up to about 7 meV per atom, also turned up with some of the other elements, most often Mo and W."}, "notes": ["The dispersion term of r²SCAN+D4 can change abruptly with an atom's number of neighbours. As we scaled measured crystals' cells, this put steps of up to 12 meV per atom in the energies of some with Ni. We didn't check this crystal or its elements' references for such a step. One could make its cell and energy wrong."], "structure": {"cell": {"a": 6.74, "b": 7.63, "c": 7.358, "beta": 117.18}, "sites": [["Ni", "4c", 0.25, 0.25, 0], ["H", "8f", 0.0871, 0.0443, 0.703], ["S", "4e", 0, 0.409, 0.25], ["O", "4e", 0, 0.8798, 0.25], ["O", "8f", 0.0144, 0.2996, 0.0923], ["O", "8f", 0.2021, 0.4773, 0.8427]], "relaxed_in": "r²SCAN+D4", "starting_structure": "a measured one from the Crystallography Open Database", "before_relaxation": {"space_group": "C2/c", "cell": {"a": 6.804, "b": 7.618, "c": 7.399, "beta": 117.01}, "sites": [["Ni", "4c", 0.25, 0.25, 0], ["H", "8f", 0.065, 0.055, 0.706], ["S", "4e", 0, 0.4076, 0.25], ["O", "4e", 0, 0.8806, 0.25], ["O", "8f", 0.0178, 0.2977, 0.0953], ["O", "8f", 0.1995, 0.4789, 0.8445]]}}, "values": {"volume_Å3_per_atom": 9.35, "density_g_per_cm3": 3.41, "formation_energy_eV_per_atom": -1.362, "band_gap_eV": 3.26, "least_direct_gap_eV": 3.28, "magnetic_order": "antiferromagnetic", "net_spin_moment_μB_per_formula_unit": 0.0, "largest_atomic_spin_moment_μB": 1.69}, "measured": ["Measured at 113 K: a = 6.804 Å, b = 7.618 Å, c = 7.399 Å and β = 117.01° (Talla et al., American Mineralogist 105, 1472, 2020; COD 9017870). The relaxed volume is 1.5% smaller. In the measured cell, the relaxed fractional coordinates put every atom but H within 0.03 Å of its measured place, and every H within 0.19 Å. A measured place of H is often rough, above all where it was found with X-rays, which hardly see H and put it too near the atom that it is bonded to."], "notes_on_the_results": {"notes": ["Relaxed NiSO₄·H₂O: space group C2/c, 18 atoms in the primitive cell, 9.35 Å³ per atom, 3.41 g/cm³", "Neighbours: Ni has 6 O (4 at 2.03 and 2 at 2.09 Å) [NiO₆ octahedron, angles 85 to 95°]. H has 1 O at 0.99 Å, and faces 1 O at 1.68 Å (O–H···O 159°). S has 4 O (2 at 1.47 and 2 at 1.49 Å). O1 has 2 H at 0.99 Å (109° apart) and 2 Ni at 2.09 Å (Ni–O–Ni 123°). O2 has 1 S at 1.47 Å and 1 Ni at 2.03 Å (S–O–Ni 136°). O3 has 1 S at 1.49 Å and 1 Ni at 2.03 Å (S–O–Ni 129°). The shortest Ni–Ni distance is 3.68 Å.", "DFT ends in this structure both from the starting structure and from a learned potential's guess.", "Formation energy: −1.362 eV per atom, from ferromagnetic fcc Ni (space group Fm-3m), H₂ molecules, orthorhombic S₈ (space group Fddd) and O₂ molecules.", "Magnetism: antiferromagnetic, with no net moment. Spins are opposed in all of the Ni–Ni pairs at 3.68 Å and in all at 5.09 Å. The spins form alternating (100) layers, 3.0 Å apart. The moments within atomic spheres, whose radii are about 0.4 of each atom's shortest bond and so grow with it, are Ni ±1.69, O2 ±0.03 μB.", "This is the lowest state found from ten collinear starts. On the structure relaxed from parallel spins, rougher runs with fewer k-points give the states these energies in meV per Ni, by the share of Ni–Ni pairs that are opposed: this order (all at 3.68 Å and all at 5.09 Å), −4.3; all at 3.68 Å and half at 5.09 Å, −3.7; half at 3.68 Å and all at 5.09 Å, −2.7; all at 3.68 Å and none at 5.09 Å, −2.2; parallel, 0. With the full k-points, and relaxed only where that promised a gain, this state lies 4.3 meV per Ni below parallel spins. Relaxing this order promised next to no gain, so its structure is the one to which the parallel start relaxed. The list leaves out further states, from −1.9 up.", "Band gap (r²SCAN+D4): 3.26 eV, indirect. The least direct gap is 3.28 eV. That is in the zone of the magnetic cell, which is twice as large as the crystal's primitive cell and folds its bands."]}, "run_times": {"this_calculation": ["r²SCAN+D4 single point, 9 runs: from 7 s (18 atoms, 36 k-points, light settings) to 26 s (18 atoms, 63 k-points, spin-polarised) on 4 vCPUs (Intel Xeon), summing to 2.1 min.", "r²SCAN+D4 single point, 9 runs (spin-polarised): from 8 s (36 atoms, 24 k-points, light settings) to 18 s (36 atoms, 120 k-points) on 16 vCPUs, summing to 1.9 min.", "r²SCAN+D4 relaxation, 2 runs (18 atoms, spin-polarised, 8 steps): 7 s (63 k-points) and 13 s (36 k-points) on 16 vCPUs.", "r²SCAN+D4 single point with band energies, 2 runs (36 atoms, 120 k-points, spin-polarised): 55 s (bands at 41 k-points) and 73 s (bands at 75 k-points) on 16 vCPUs (Intel Xeon).", "Together these used 78 vCPU-minutes."]}}